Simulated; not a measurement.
{"property": "core-level binding energies and their shifts (XPS)", "surface": "bare TiN(100)", "species": "What this step leaves on the surface.", "step": "Dissociative adsorption, on bare TiN(100): ZrCp(NMe₂)₃ dissociates at its bond to NMe₂", "equation": "ZrCp(NMe₂)₃ → Zr(C₅H₅)(NMe₂)₂* + NMe₂*", "notation": "A star marks what is bound to the surface. Cp is cyclopentadienyl and NMe₂ is dimethylamido.", "molecules": ["ZrCp(NMe₂)₃, (cyclopentadienyl)tris(dimethylamido)zirconium"], "structure_from": "r²SCAN+rVV10 in our DFT code relaxed it, after a search with a learned potential. In that functional the step's energy is -2.97 eV, where a negative one is downhill. That doesn't show that the step occurs, and the product may have lower forms.", "series": ["Core levels after a step on several surfaces: ZrCp(NMe₂)₃ dissociates at its bond to NMe₂, changing the surface", "Core levels after a step on bare TiN(100): M(C₅H₅)(NMe₂)₃ dissociates at its bond to NMe₂, changing the central atom M", "Core levels after a step on bare TiN(100): a precursor of Zr dissociates at its bond to NMe₂, changing the rest of the precursor"], "slab": "The slab was cut from the bulk crystal, with 4 atomic layers. The lowest 2 are held at the bulk's places. Here its cell has 52 Ti, 55 N, Zr, 11 C and 23 H in all, on 1.16 nm², which makes 0.86 of the added species per nm².", "definition": "A binding energy is the energy that takes one electron out of that atom's core shell, with the other electrons relaxed and the nuclei held, as in the main line of an X-ray photoelectron spectrum (XPS). It counts from the Fermi level. For a shift from a gas, the clean face's work function is added. A shift is this line less the other, so that a positive one is a higher binding energy. Its initial-state part is the change in the depth of the shell's Kohn–Sham level without a hole, and its final-state part is the rest, which is negative where the hole is better screened. Satellites, multiplets and vibrations are left out.", "method": "Plane-wave PAW DFT in VASP 6.6.1, in r²SCAN, RPBE and PBEsol, all on that one structure, with a cutoff of 450 eV, real-space projectors, Gaussian smearing of 0.15 eV, a Γ-centred 3×3 mesh, and the Coulomb kernel cut off across the vacuum. The PAW files are Ti_sv, N_GW, Zr_sv, C and H. Each energy is the difference of two self-consistent total energies, with and without the hole (ΔSCF). The hole is spherical and has no spin, and the rest of the core is frozen. The runs have no spin. The electron goes to the Fermi level. Our own classical correction, for a charge and its mirror image with the calculated dipole, takes out the repulsion of the hole's periodic images. Charges are Bader's, from critic2, and count the hole's own. They're only a rough guide to a shift, since a hole makes its atom's basin swell, and the border between two atoms of one element moves easily. So a species' gain of Bader electrons overstates what the hole draws from the slab, most of all where its atom is bonded to the surface. A bond here is a distance within about 0.4 Å of the sum of two covalent radii.", "scale": "The calculation gives only differences, so each functional is made to match one measured line of each element, which no shift depends on: Zr 3d5/2 at 178.8 eV from the Fermi level in zirconium (as given by the X-Ray Data Booklet); N 1s at 405.52 eV in NH3 gas (as given by Jana and Herbert, 2023); C 1s at 290.84 eV in CH4 gas (as given by Wang and Chong, 2025); Ti 2p3/2 at 453.8 eV from the Fermi level in titanium (as given by the X-Ray Data Booklet).", "known_errors": "Our lab check was on faces of metals, clean and with atoms or small molecules. r²SCAN missed 19 measured shifts of the substrate's own top atoms by 0.07 eV on average, or 20% of their mean size (RPBE by 0.06 eV and PBEsol by 0.06 eV), and by 0.1 at most, and had the right sign in 15 of the 15 of 0.2 eV or more. It missed 34 binding energies by 0.20 eV on average, or 0.05% (RPBE by 0.26 eV and PBEsol by 0.27 eV), and by 0.7 at most. In a change of those from one species or surface to another it missed by 0.29 eV, or 23% of the changes' mean size. That met our own marks. It had no case like this one, with such a species on this sort of substrate, so these values' errors may be larger. A transition metal's own line in a compound is less sure: r²SCAN missed 6 measured shifts of Ti, Cr, Fe and Co between gases by 0.45 eV on average, or 18% (HSE06 by 0.30 eV). The scale of Zr and Ti is set in a metallic crystal, and carries over to other materials less well. On such scales r²SCAN's binding energies of gases were off from measurements by -0.1 to +0.1 eV for Sn, -1.2 to -0.3 eV for Ti, -1.1 to -0.3 eV for Cr, +0.3 to +0.4 eV for Fe and +0.2 to +0.9 eV for Co (at most 0.3%), and no other element was tested. A distance between such a line and another element's has that error too, and shifts between like compounds should be surer. On the molecules by which we chose the PAW files, r²SCAN's shifts differed on average from those of all-electron PySCF, whose whole core relaxes, by 0.05 eV for Zr (2%; 4 molecules; 0.05 eV in the final-state part alone), 0.04 eV for N (1%; 8 molecules; 0.02 eV in the final-state part alone), 0.05 eV for C (1%; 10 molecules; 0.03 eV in the final-state part alone) and 0.09 eV for Ti (3%; 3 molecules; 0.10 eV in the final-state part alone). In tests on Al, Cu or Ru, a line moved by 0.02 eV on average and 0.07 at most with the holes twice as far apart, at the same coverage (6 holes, in PBEsol); by 0.01 eV on average and 0.02 at most with a finer k-mesh (6 holes, in PBEsol); by 0.04 eV on average and 0.14 at most with a cutoff of 600 eV and exact projectors (6 holes, in r²SCAN). At the top of a tall species the holes' distance moved one by 0.11 eV. No thicker slab of a metal was tested. No shift of a surface species from a free molecule was checked against measurements, and such a one also has the error of the face's vacuum level. The lines are for this coverage, and include the field of the species in the other cells. In three PBEsol tests outside metals, a quarter of the coverage moved a line by 0.14 to 0.37 eV, or 14 to 27% of the species' change to the vacuum level. A line also depends on its structure: bonds 0.02 Å shorter moved one molecule's Hf 4f by 0.22 eV.", "doubts_on_the_structure": ["The program warned of the electronic state or energy of the lowest product (density in vacuum)."], "substrate": {"about": "Its own lines are of a hole in a supercell of 128 atoms of the bulk crystal, at the slab's calculated lattice. The scales' crystals have lattices of their own, so even a pure metal's line can differ a little from the one that sets its scale.", "binding_energy_eV": {"Ti 2p3/2": {"r²SCAN": 454.73, "RPBE": 454.75, "PBEsol": 454.76}, "N 1s": {"r²SCAN": 397.22, "RPBE": 397.22, "PBEsol": 397.43}}, "clean_face's_work_function_eV": {"r²SCAN": 2.71, "RPBE": 2.63, "PBEsol": 2.91}, "work_function_with_the_species_in_r²SCAN_eV": 2.49}, "lines": [{"line": "Zr 3d5/2", "atom": "Zr1", "which_is": "Zr in C9H17N2Zr, bonded to 2 N and 5 C, and to N of the surface", "atoms_like_it_with_itself": 1, "bond_lengths_ang": {"N": [2.22, 2.22], "C": [2.5, 2.51, 2.55, 2.56, 2.58], "surface N": [2.17]}, "height_over_the_clean_face's_outermost_heavy_atom_ang": 2.2, "binding_energy_eV": {"r²SCAN": 180.04, "RPBE": 179.94, "PBEsol": 179.88}, "shifts": [{"from": "free ZrCp(NMe2)3's Zr bonded to 3 N and 5 C", "eV": {"r²SCAN": -2.71, "RPBE": -2.69, "PBEsol": -2.41}, "initial-state_part_in_r²SCAN_eV": 0.26, "final-state_part_in_r²SCAN_eV": -2.97}], "in_r²SCAN": {"bader_charge_without_and_with_the_hole_e": [1.96, 1.59], "species'_gain_of_bader_electrons_with_the_hole": 1.22, "correction_for_the_hole's_images_already_included_eV": 0.0}}, {"line": "N 1s", "atom": "N2", "which_is": "N in C2H6N, bonded to 2 C, and to Ti of the surface", "atoms_like_it_with_itself": 1, "bond_lengths_ang": {"C": [1.44, 1.44], "surface Ti": [2.01]}, "height_over_the_clean_face's_outermost_heavy_atom_ang": 2.1, "doubt": "With a hole in every cell the work function is under 2 eV, so the species probably draws too many electrons. In one such test, putting the holes twice as far apart cut those by 30%, and the line by 0.11 eV.", "binding_energy_eV": {"r²SCAN": 397.97, "RPBE": 397.91, "PBEsol": 398.03}, "shifts": [{"from": "the substrate's own line", "eV": {"r²SCAN": 0.75, "RPBE": 0.69, "PBEsol": 0.6}, "initial-state_part_in_r²SCAN_eV": -0.31, "final-state_part_in_r²SCAN_eV": 1.06}, {"from": "free ZrCp(NMe2)3's N bonded to 2 C and Zr (the mean of 3 such atoms, at 402.79 eV in r²SCAN, which lie from 402.59 to 402.92)", "eV": {"r²SCAN": -2.12, "RPBE": -2.2, "PBEsol": -2.05}, "initial-state_part_in_r²SCAN_eV": -0.23, "final-state_part_in_r²SCAN_eV": -1.89}], "in_r²SCAN": {"bader_charge_without_and_with_the_hole_e": [-1.23, -1.19], "species'_gain_of_bader_electrons_with_the_hole": 0.6, "correction_for_the_hole's_images_already_included_eV": -0.02}}, {"line": "C 1s", "atom": "C3", "which_is": "C in C9H17N2Zr, bonded to 3 H and N", "atoms_like_it_with_itself": 4, "bond_lengths_ang": {"H": [1.08, 1.1, 1.1], "N": [1.46]}, "height_over_the_clean_face's_outermost_heavy_atom_ang": 2.9, "doubt": "With a hole in every cell the work function is under 2 eV, so the species probably draws too many electrons. In one such test, putting the holes twice as far apart cut those by 30%, and the line by 0.11 eV.", "binding_energy_eV": {"r²SCAN": 286.47, "RPBE": 286.36, "PBEsol": 286.27}, "shifts": [{"from": "free ZrCp(NMe2)3's C bonded to 3 H and N", "eV": {"r²SCAN": -1.63, "RPBE": -1.75, "PBEsol": -1.62}, "initial-state_part_in_r²SCAN_eV": 0.35, "final-state_part_in_r²SCAN_eV": -1.98}], "in_r²SCAN": {"bader_charge_without_and_with_the_hole_e": [0.27, -0.79], "species'_gain_of_bader_electrons_with_the_hole": 0.7, "range_of_the_like_atoms'_initial-state_shifts_from_this_one_eV": [-0.2, 0.17], "correction_for_the_hole's_images_already_included_eV": -0.01}}, {"line": "N 1s", "atom": "N4", "which_is": "N in C9H17N2Zr, bonded to 2 C and Zr, and to Ti of the surface", "atoms_like_it_with_itself": 2, "bond_lengths_ang": {"C": [1.46, 1.46], "Zr": [2.22], "surface Ti": [2.25]}, "height_over_the_clean_face's_outermost_heavy_atom_ang": 2.2, "binding_energy_eV": {"r²SCAN": 399.01, "RPBE": 398.95, "PBEsol": 399.07}, "shifts": [{"from": "the substrate's own line", "eV": {"r²SCAN": 1.8, "RPBE": 1.73, "PBEsol": 1.63}, "initial-state_part_in_r²SCAN_eV": 0.76, "final-state_part_in_r²SCAN_eV": 1.04}, {"from": "free ZrCp(NMe2)3's N bonded to 2 C and Zr (the mean of 3 such atoms, at 402.79 eV in r²SCAN, which lie from 402.59 to 402.92)", "eV": {"r²SCAN": -1.07, "RPBE": -1.16, "PBEsol": -1.02}, "initial-state_part_in_r²SCAN_eV": 0.85, "final-state_part_in_r²SCAN_eV": -1.92}], "in_r²SCAN": {"bader_charge_without_and_with_the_hole_e": [-1.32, -1.23], "species'_gain_of_bader_electrons_with_the_hole": 0.71, "correction_for_the_hole's_images_already_included_eV": -0.01}}, {"line": "C 1s", "atom": "C5", "which_is": "C in C9H17N2Zr, bonded to H, 2 C and Zr", "atoms_like_it_with_itself": 5, "bond_lengths_ang": {"H": [1.08], "C": [1.42, 1.43], "Zr": [2.5]}, "height_over_the_clean_face's_outermost_heavy_atom_ang": 3.1, "binding_energy_eV": {"r²SCAN": 285.23, "RPBE": 285.16, "PBEsol": 285.22}, "shifts": [{"from": "free ZrCp(NMe2)3's C bonded to H, 2 C and Zr", "eV": {"r²SCAN": -1.89, "RPBE": -1.95, "PBEsol": -1.77}, "initial-state_part_in_r²SCAN_eV": 0.38, "final-state_part_in_r²SCAN_eV": -2.27}], "in_r²SCAN": {"bader_charge_without_and_with_the_hole_e": [-0.21, -1.32], "species'_gain_of_bader_electrons_with_the_hole": 0.88, "range_of_the_like_atoms'_initial-state_shifts_from_this_one_eV": [-0.06, 0.02], "correction_for_the_hole's_images_already_included_eV": -0.01}}, {"line": "C 1s", "atom": "C6", "which_is": "C in C2H6N, bonded to 3 H and N", "atoms_like_it_with_itself": 2, "bond_lengths_ang": {"H": [1.09, 1.1, 1.11], "N": [1.44]}, "height_over_the_clean_face's_outermost_heavy_atom_ang": 2.9, "doubt": "With a hole in every cell the work function is under 2 eV, so the species probably draws too many electrons. In one such test, putting the holes twice as far apart cut those by 30%, and the line by 0.11 eV.", "binding_energy_eV": {"r²SCAN": 286.21, "RPBE": 286.1, "PBEsol": 286.03}, "shifts": [{"from": "free ZrCp(NMe2)3's C bonded to 3 H and N", "eV": {"r²SCAN": -1.89, "RPBE": -2.0, "PBEsol": -1.87}, "initial-state_part_in_r²SCAN_eV": -0.08, "final-state_part_in_r²SCAN_eV": -1.81}], "in_r²SCAN": {"bader_charge_without_and_with_the_hole_e": [0.36, -0.75], "species'_gain_of_bader_electrons_with_the_hole": 0.61, "correction_for_the_hole's_images_already_included_eV": -0.02}}, {"line": "Ti 2p3/2", "atom": "Ti7", "which_is": "surface Ti bonded to 5 N, and to N of the species", "atoms_like_it_with_itself": 3, "bond_lengths_ang": {"N": [2.09, 2.1, 2.15, 2.16, 2.16], "species N": [2.27]}, "height_over_the_clean_face's_outermost_heavy_atom_ang": 0.0, "binding_energy_eV": {"r²SCAN": 454.84, "RPBE": 454.83, "PBEsol": 454.82}, "shifts": [{"from": "the substrate's own line", "eV": {"r²SCAN": 0.11, "RPBE": 0.07, "PBEsol": 0.07}, "initial-state_part_in_r²SCAN_eV": 0.14, "final-state_part_in_r²SCAN_eV": -0.03}], "in_r²SCAN": {"bader_charge_without_and_with_the_hole_e": [1.83, 1.45], "range_of_the_like_atoms'_initial-state_shifts_from_this_one_eV": [-0.09, 0.35], "correction_for_the_hole's_images_already_included_eV": 0.0}}, {"line": "N 1s", "atom": "N8", "which_is": "surface N bonded to 5 Ti, and to Zr of the species", "atoms_like_it_with_itself": 1, "bond_lengths_ang": {"Ti": [2.09, 2.16, 2.17, 2.18, 2.19], "species Zr": [2.17]}, "height_over_the_clean_face's_outermost_heavy_atom_ang": 0.1, "binding_energy_eV": {"r²SCAN": 397.53, "RPBE": 397.51, "PBEsol": 397.71}, "shifts": [{"from": "the substrate's own line", "eV": {"r²SCAN": 0.31, "RPBE": 0.29, "PBEsol": 0.27}, "initial-state_part_in_r²SCAN_eV": 0.31, "final-state_part_in_r²SCAN_eV": 0.0}], "in_r²SCAN": {"bader_charge_without_and_with_the_hole_e": [-1.92, -1.59], "correction_for_the_hole's_images_already_included_eV": 0.0}}], "agreement_of_the_functionals": {"shifts_whose_sign_they_agree_on": 9, "shifts_whose_sign_they_disagree_on": 0, "other_shifts_within_0.1_eV_of_zero_in_one_or_more": 1, "their_mean_span": "0.14 eV, or 10% of the shifts' mean size"}, "clean_face's_top_atoms'_binding_energies_in_r²SCAN_eV": ["N bonded to 5 Ti, 0.0 Å deep: 396.83", "Ti bonded to 5 N, 0.2 Å deep: 454.80", "N bonded to 6 Ti, 2.2 Å deep: 397.44", "Ti bonded to 6 N, 2.2 Å deep: 454.55"], "structure": {"about": "In Å, with z along the outward normal. The atoms with lines are numbered, and the rest of the species and the slab's nearest atoms follow.", "cell_ang": [[10.77, 0.0, 0.0], [0.0, 10.77, 0.0], [0.0, 0.0, 22.0]], "atoms": ["Zr1 0.00 0.00 0.00", "N2 2.83 -4.07 -0.10", "C3 -0.18 3.10 0.65", "N4 2.20 0.26 -0.03", "C5 -1.79 -1.50 0.90", "C6 4.06 -3.95 0.65", "Ti7 -0.65 1.95 -2.24", "N8 -0.18 -0.16 -2.15", "C 0.33 -1.88 1.71", "C -0.62 -2.31 0.75", "C -1.53 -0.58 1.95", "C -0.23 -0.81 2.44", "H 1.32 -2.31 1.83", "H -0.51 -3.17 0.10", "H -2.72 -1.63 0.37", "H -2.23 0.15 2.32", "H 0.26 -0.27 3.24", "C 1.98 -5.03 0.56", "H 1.01 -5.09 0.07", "H 2.43 -6.05 0.55", "H 1.81 -4.78 1.62", "H 4.65 -4.90 0.64", "H 3.87 -3.73 1.71", "H 4.70 -3.17 0.24", "C 2.81 1.48 0.51", "C 3.05 -0.84 0.44", "H 2.71 1.55 1.60", "H 3.89 1.49 0.29", "H 2.37 2.37 0.07", "H 4.07 -0.72 0.04", "H 3.15 -0.82 1.54", "H 2.66 -1.81 0.14", "N -0.93 2.02 0.01", "C -2.31 2.16 0.48", "H -0.09 2.96 1.74", "H -0.69 4.06 0.48", "H 0.82 3.19 0.23", "H -2.75 3.10 0.10", "H -2.94 1.34 0.16", "H -2.34 2.24 1.58", "Ti 2.74 -3.90 -2.10", "Ti -0.17 -0.13 -4.25", "N -1.03 4.01 -2.28", "N -2.70 1.50 -2.32", "N -0.60 1.92 -4.38", "N 1.48 2.35 -2.25", "Ti 1.94 0.28 -2.26", "Ti 0.24 -2.29 -2.36", "Ti -2.32 -0.60 -2.38", "N 2.31 -1.82 -2.31", "N 0.64 -4.30 -2.26", "N 4.79 -3.47 -2.28", "Ti 4.38 -1.41 -2.41", "Ti -3.11 3.58 -2.42", "N 3.99 0.68 -2.30", "N -1.86 -2.66 -2.27", "Ti 3.56 2.75 -2.42", "Ti 1.06 4.41 -2.41", "N 3.13 4.79 -2.30", "Ti -1.01 3.97 -4.41", "Ti -2.64 1.50 -4.42", "Ti 1.45 2.31 -4.39", "N 0.23 -2.22 -4.37", "N -2.25 -0.57 -4.38"]}, "run_times": ["the ground state of a slab in VASP, in PBEsol and then RPBE and then r²SCAN (142 atoms): 3,761 s on 16 vCPUs (AMD EPYC).", "a core hole of a slab in VASP, in PBEsol and then RPBE and then r²SCAN, 8 runs (142 atoms): 2,619 to 4,268 s each on 16 vCPUs (AMD EPYC, Intel Xeon)."]}